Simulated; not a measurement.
{"formula": "Rb2MgNiF6", "space_group": "P4/mmm", "property": "orbital make-up of the electronic states", "method": {"name": "r²SCAN+U (U = 2.4 eV on Ni), with Löwdin's projections of the states", "program": "our DFT code", "known_error": "In our tests on eleven compounds of Cr to Ni, VASP's U, which acts on other orbitals than our DFT code's, gave the d states 1 to 9 points more of the valence edge, in one made the lowest empty state another band's, and moved the d states' centre up by up to 0.4 eV and the anion's p down by up to 0.6 in the five where those were compared, while another choice of orbitals often changes a share by 10 to 60% of itself."}, "notes": ["Our DFT code projects the states on free atoms' orbitals, made orthogonal by Löwdin's method, and our own script averages over energy, so counts and shares are approximate.", "A shell's centre is the mean energy of the middle 80% of its filled states, over all its element's atoms, and its marks are the means around their 10% and 90% points. Its count includes its share of the bonds, so a formally empty shell has one too.", "What a shell has below the lowest energy that is counted, as in the 2s bands of N, O and F, is left out, so its count can be short.", "Energies are from the valence-band top, and states are counted down to −12 eV, or −17 for Rb 4p. A shell may have gaps between its marks, so its centre is a mean and needn't be a level. Weight in a distant band can pull a mark far out, and the centre too.", "The U lowers the filled states of the shell that it acts on and raises the empty ones, so these figures depend on its size.", "The shares of the highest filled and the lowest empty state are means over any states that are degenerate with them. Those within 0.3 eV can differ, since a flatter band nearby can outweigh that state.", "The rest of the states lies in shells that aren't named, such as most elements' outer s, or in no orbital, as between the atoms. Most metals' empty p shells aren't projected on, so their neighbours' counts and shares take in part of that weight.", "These states are calculated without spin–orbit coupling, which would split Rb 4p.", "The remaining notes are on the crystal's structure and ground state.", "In our tests on five chlorides and bromides, the gap in r²SCAN with a U was up to 1.5 eV too narrow. We have tested no fluoride, whose gap may be several eV too narrow.", "r²SCAN+U can choose the wrong magnetic order, or give one to a crystal that really has none."], "structure": {"cell": {"a": 5.749, "c": 4.072}, "sites": [["Rb", "2e", 0, 0.5, 0.5], ["Mg", "1a", 0, 0, 0], ["Ni", "1c", 0.5, 0.5, 0], ["F", "1b", 0, 0, 0.5], ["F", "1d", 0.5, 0.5, 0.5], ["F", "4j", 0.2486, 0.2486, 0]], "relaxed_in": "r²SCAN+U (U = 2.4 eV on Ni)", "starting_structure": "a calculated one, made by putting other elements into a structure from the Materials Project or the Crystallography Open Database and relaxing it with the learned potential PET-OMat"}, "values": {"filled_shells": {"Rb 4p": {"electrons_per_atom": 6.0, "centre_eV": -7.16, "lower_mark_eV": -7.4, "upper_mark_eV": -6.2}, "Ni 3d": {"electrons_per_atom": 8.1, "centre_eV": -1.45, "lower_mark_eV": -4.1, "upper_mark_eV": -0.1}, "F 2p": {"electrons_per_atom": 5.8, "centre_eV": -2.05, "lower_mark_eV": -3.8, "upper_mark_eV": -0.9}}, "shares_within_0.3_eV_of_the_valence_band_top_percent": {"Ni 3d": 72, "F 2p": 27, "the rest": 1}, "shares_within_0.3_eV_of_the_conduction_band_bottom_percent": {"Ni 3d": 89, "F 2p": 8, "the rest": 3}, "shares_of_the_highest_filled_state_percent": {"Ni 3d": 68, "F 2p": 31, "the rest": 1}, "shares_of_the_lowest_empty_state_percent": {"Ni 3d": 88, "F 2p": 7, "the rest": 5}}, "ground_state": {"method": "r²SCAN+U", "program": "our DFT code", "energy_above_hull_meV_per_atom": 1, "magnetic_order": "antiferromagnetic"}, "notes_on_the_results": {"notes": ["The highest energy at which Rb 4p holds most of the states is −6.84 eV, and the next band begins 1.90 eV above that."]}, "run_times": {"this_property": ["Our DFT code, r²SCAN+U single point with density of states (20 atoms, 5×5×5 k-mesh, 10×10×10 k-mesh for the density of states, spin-polarised): 21 s on 16 vCPUs (AMD EPYC)."]}}